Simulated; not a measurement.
{"material": "amorphous SiO₂/largely crystalline HfO₂ with an oxide layer of 75% Be and 25% Sc", "family": "dipole layers between amorphous silica and largely crystalline hafnia", "design": {"dopant": "Sc", "codopant": "Be", "share": 75}, "added_cations_1e14_per_cm2": {"Be": 5.44, "Sc": 1.81}, "method": "Learned potentials made this structure. NEP89 quenched the two films, and PET-MAD relaxed them, and then, with every mass set to 25 u, melted the middle of the stack at 5000 K, held it at 3200 K for 4.5 ps, cooled it to 1400 K in 9 ps and then to 100 K, and relaxed it. r²SCAN at 500 eV (PAW, Γ point, dipole correction) then relaxed it for up to 12 steps, towards 0.12 eV/Å. Atoms tagged 0 stayed where the potentials put them, and those tagged 2 moved as one body. The undoped stacks' and crystalline oxides' values were calculated beforehand in the DFT code, with the same PAW files. A threshold shift is the vacuum step of a blank, which is the same stack with a layer of HfO₂, less this stack's.", "check_against_measurements": "This method missed its check: for six elements, differences between mean shifts were 0.32 V off, where 0.25 was allowed and predicting no change gives 0.44. That supports a large change's direction, and not its size. The other quantities are unchecked. No measured shift was compared for Be. Measured with Sc alone, in other stacks: −0.05 V for a whole film of its oxide, with fixed charge taken out (Adachi et al., ECS Transactions 11(4), 157, 2007).", "limits": "There is no silicon channel, gate metal or fixed charge, and the layer was put at the interface by hand. The potentials have no explicit long-range electrostatics. PET-MAD's energies favour large dipoles more than r²SCAN's do, so it probably exaggerates differences between layers. The slab's free faces can set its gap. The melt's height is fixed by an assumed volume for each oxide, which the added thickness mostly repeats.", "note": "This is one small glass. Its step scatters from glass to glass by 0.6 to 1.2 V, depending on the layer, so only the mean of many is a prediction. A state's shares are as the DFT code divides it among the atoms, and another division would give other shares.", "zero_of_the_shifts": "The blank only adds HfO₂ to HfO₂, which should shift nothing, yet its vacuum step lies 0.26 ± 0.05 V from that of the stack with no layer, for an unknown cause. So the zero of these shifts is unsure by about that much, and those from the blank were mostly more negative than the measured ones.", "threshold_shift_of_all_cells_V": {"mean": 0.051, "standard_error": 0.065, "cells": 128, "mean_from_the_stack_with_no_layer": 0.316}, "r2SCAN": {"vacuum_step_hafnia_less_silica_eV": -2.676, "slab_gap_eV": 3.495, "highest_filled_state_shares": {"Si": 0.03, "O": 0.95, "Hf": 0.0, "Be": 0.01, "Sc": 0.01}, "lowest_empty_state_shares": {"Si": 0.0, "O": 0.42, "Hf": 0.58, "Be": 0.0, "Sc": 0.0}, "threshold_shift_V": 1.28, "largest_force_left_eV_per_angstrom": 0.113, "dopants": {"Be": {"effective_coordination_number": 3.11, "oxygen_bond_angstrom": 1.57, "share_of_its_oxygens_on_Si": 0.53, "share_of_its_oxygens_on_Hf": 0.41}, "Sc": {"effective_coordination_number": 4.84, "oxygen_bond_angstrom": 2.109, "share_of_its_oxygens_on_Si": 0.6, "share_of_its_oxygens_on_Hf": 0.4}}, "Si_O_Si_bridges": 41, "oxygens_on_one_Si": 14, "O_O_bonds": 0}, "structure_from_the_learned_potentials": {"cell_angstrom": [10.5, 10.5, 27.0], "elements": "Si O O Si O O O O O O O O O O Si O O O O Si O Si O Si O O O Si O O Si O Si Si O O O O O Si O O Si Si Si Si Si O O O O O O Si Si O O O Si Si Si Si O O O O O O Si Si O O O O Hf O O Hf Hf O O Hf O O O O O Hf Hf O O Hf Hf O O Hf O O O O O Hf O O O Hf Hf Hf O O Hf O O O Hf O O O O O O O O Hf O Hf Hf Hf Hf O O O O O O O O Hf Hf Hf Hf O O O O Be O Be Be O O Be Be Sc O O O Be Sc O O", "tags": "10011111001101001000000010101101100110010001010000011001001111001111100122122122222111111222112121112121222112121222112211221121211122121222111111111111111111111", "positions_angstrom": [[5.744, 5.307, 9.716], [6.033, 1.217, 6.17], [3.886, 8.082, 8.486], [4.465, 4.403, 12.115], [4.042, 2.834, 11.984], [0.41, 2.315, 11.384], [10.474, 0.761, 9.18], [6.752, 4.081, 10.011], [4.447, 2.524, 7.897], [1.002, 2.716, 5.133], [7.604, 2.676, 13.885], [8.094, 1.865, 11.174], [8.086, 0.843, 7.856], [1.39, 7.724, 9.561], [3.244, 1.565, 8.426], [6.092, 9.52, 7.702], [0.938, 6.42, 11.828], [9.304, 9.105, 7.905], [6.905, 5.936, 5.899], [1.547, 9.244, 5.737], [5.449, 5.414, 8.149], [9.769, 4.477, 8.366], [0.288, 3.91, 7.266], [2.596, 6.413, 5.86], [7.139, 8.402, 11.93], [10.462, 9.365, 5.458], [8.531, 9.882, 10.248], [6.982, 0.121, 6.872], [3.399, 5.261, 13.044], [4.429, 4.966, 10.6], [2.14, 1.703, 5.748], [8.511, 4.121, 11.969], [5.736, 7.976, 11.144], [4.805, 9.402, 8.673], [7.857, 9.764, 5.804], [9.054, 3.347, 9.234], [9.255, 8.98, 12.848], [8.753, 5.523, 7.676], [1.642, 5.239, 5.262], [3.679, 1.89, 13.239], [5.622, 3.816, 5.998], [9.032, 7.354, 5.841], [8.516, 5.862, 6.112], [8.694, 8.704, 11.34], [4.952, 2.414, 6.346], [1.001, 1.206, 10.385], [9.152, 8.893, 6.27], [4.192, 6.049, 5.841], [2.104, 0.169, 5.196], [2.278, 7.878, 5.155], [9.487, 4.816, 5.251], [2.466, 1.73, 9.827], [1.265, 10.362, 11.278], [5.515, 5.344, 6.513], [2.284, 7.912, 8.238], [5.31, 9.26, 10.218], [2.138, 6.531, 7.415], [2.01, 1.713, 7.384], [9.112, 10.449, 8.835], [1.68, 10.167, 12.841], [0.363, 6.716, 10.371], [8.089, 3.338, 10.541], [3.814, 0.082, 8.264], [1.738, 9.137, 7.341], [0.091, 5.401, 9.454], [6.574, 8.904, 16.087], [6.25, 6.771, 10.177], [3.2, 0.378, 13.004], [6.602, 1.527, 14.401], [0.465, 4.179, 5.676], [3.65, 2.209, 5.399], [5.054, 2.032, 14.156], [7.407, 10.261, 21.8], [2.159, 3.25, 21.818], [7.696, 8.379, 17.618], [2.16, 10.255, 21.805], [4.603, 6.747, 21.867], [2.501, 8.469, 17.757], [6.032, 3.25, 20.326], [9.847, 3.254, 21.864], [7.407, 3.258, 21.794], [0.787, 10.256, 20.334], [9.848, 6.758, 21.857], [3.228, 4.404, 15.881], [8.759, 6.543, 17.255], [7.39, 6.733, 14.421], [3.577, 3.3, 18.078], [4.826, 3.256, 16.473], [7.353, 5.072, 17.697], [2.159, 6.758, 21.816], [4.603, 3.245, 21.861], [0.789, 3.257, 20.343], [2.334, 4.974, 17.694], [1.049, 6.8, 18.128], [10.172, 5.005, 20.048], [5.023, 10.225, 16.655], [2.196, 8.503, 19.854], [9.124, 1.4, 16.203], [6.312, 10.363, 18.206], [3.592, 10.208, 18.152], [7.444, 8.505, 19.849], [0.021, 6.948, 16.179], [10.17, 8.506, 20.042], [1.028, 3.144, 18.174], [2.198, 5.008, 19.861], [8.702, 8.506, 21.431], [3.451, 1.498, 21.439], [7.723, 1.491, 17.727], [3.851, 8.709, 16.164], [7.445, 5.013, 19.845], [2.484, 1.472, 17.816], [4.602, 10.248, 21.864], [8.692, 3.462, 17.598], [9.848, 10.256, 21.857], [8.698, 1.505, 21.428], [7.442, 1.506, 19.842], [1.135, 8.626, 16.285], [3.494, 6.644, 17.385], [10.171, 1.509, 20.044], [4.916, 1.499, 20.042], [4.766, 6.617, 14.806], [6.242, 4.772, 16.019], [4.921, 5.002, 20.051], [3.451, 8.497, 21.44], [6.22, 3.213, 18.137], [7.712, 8.619, 14.144], [8.699, 5.005, 21.431], [10.333, 10.262, 16.502], [6.033, 10.251, 20.331], [1.17, 1.462, 16.183], [6.443, 1.544, 16.094], [1.03, 10.323, 18.184], [2.195, 1.51, 19.854], [4.919, 8.499, 20.049], [8.833, 10.122, 17.902], [7.409, 6.757, 21.81], [6.886, 0.029, 13.983], [0.79, 6.756, 20.339], [6.038, 6.752, 20.336], [3.454, 4.999, 21.444], [10.323, 3.082, 16.474], [3.916, 1.419, 16.355], [0.134, 3.183, 14.457], [9.167, 8.633, 15.755], [5.894, 4.583, 12.894], [6.162, 5.922, 14.843], [1.74, 8.649, 13.255], [4.219, 6.649, 13.36], [1.181, 1.868, 14.484], [6.384, 6.813, 18.212], [0.643, 0.576, 13.792], [7.28, 3.943, 12.936], [1.088, 7.298, 13.056], [9.443, 2.259, 12.631], [9.422, 7.488, 10.59], [0.819, 6.47, 14.408], [0.711, 4.955, 16.375], [4.193, 7.201, 16.055], [1.84, 4.639, 14.319], [4.704, 7.546, 12.26], [2.484, 2.628, 14.033]]}, "structure_after_r2SCAN": {"cell_angstrom": [10.5, 10.5, 27.0], "elements": "Si O O Si O O O O O O O O O O Si O O O O Si O Si O Si O O O Si O O Si O Si Si O O O O O Si O O Si Si Si Si Si O O O O O O Si Si O O O Si Si Si Si O O O O O O Si Si O O O O Hf O O Hf Hf O O Hf O O O O O Hf Hf O O Hf Hf O O Hf O O O O O Hf O O O Hf Hf Hf O O Hf O O O Hf O O O O O O O O Hf O Hf Hf Hf Hf O O O O O O O O Hf Hf Hf Hf O O O O Be O Be Be O O Be Be Sc O O O Be Sc O O", "tags": "10011111001101001000000010101101100110010001010000011001001111001111100122122122222111111222112121112121222112121222112211221121211122121222111111111111111111111", "positions_angstrom": [[5.751, 5.405, 9.698], [6.033, 1.217, 6.17], [3.886, 8.082, 8.486], [4.476, 4.568, 12.086], [4.109, 2.997, 11.884], [0.385, 2.339, 11.339], [10.486, 0.826, 9.096], [6.675, 4.134, 10.056], [4.447, 2.524, 7.897], [1.002, 2.716, 5.133], [7.601, 2.872, 13.85], [8.017, 1.943, 11.182], [8.086, 0.843, 7.856], [1.401, 7.718, 9.566], [3.244, 1.565, 8.426], [6.092, 9.52, 7.702], [0.909, 6.406, 11.8], [9.304, 9.105, 7.905], [6.905, 5.936, 5.899], [1.547, 9.244, 5.737], [5.449, 5.414, 8.149], [9.769, 4.477, 8.366], [0.288, 3.91, 7.266], [2.596, 6.413, 5.86], [7.207, 8.476, 11.848], [10.462, 9.365, 5.458], [8.633, 9.934, 10.246], [6.982, 0.121, 6.872], [3.37, 5.409, 12.962], [4.431, 5.177, 10.599], [2.14, 1.703, 5.748], [8.501, 4.225, 11.897], [5.789, 8.056, 11.088], [4.805, 9.402, 8.673], [7.857, 9.764, 5.804], [8.987, 3.369, 9.209], [9.385, 8.856, 12.768], [8.753, 5.523, 7.676], [1.642, 5.239, 5.262], [3.705, 1.953, 13.046], [5.622, 3.816, 5.998], [9.032, 7.354, 5.841], [8.516, 5.862, 6.112], [8.777, 8.695, 11.26], [4.952, 2.414, 6.346], [0.979, 1.235, 10.329], [9.152, 8.893, 6.27], [4.192, 6.049, 5.841], [2.104, 0.169, 5.196], [2.278, 7.878, 5.155], [9.487, 4.816, 5.251], [2.47, 1.736, 9.836], [1.163, 10.374, 11.216], [5.515, 5.344, 6.513], [2.284, 7.912, 8.238], [5.331, 9.341, 10.206], [2.138, 6.531, 7.415], [2.01, 1.713, 7.384], [9.142, 10.472, 8.794], [1.699, 10.188, 12.738], [0.367, 6.691, 10.324], [8.033, 3.398, 10.511], [3.814, 0.082, 8.264], [1.738, 9.137, 7.341], [0.125, 5.352, 9.452], [6.559, 9.04, 15.868], [6.316, 6.857, 10.122], [3.189, 0.46, 12.767], [6.677, 1.612, 14.238], [0.465, 4.179, 5.676], [3.65, 2.209, 5.399], [5.104, 1.91, 13.915], [7.393, 10.389, 21.595], [2.145, 3.378, 21.613], [7.672, 8.514, 17.405], [2.145, 10.382, 21.6], [4.588, 6.875, 21.662], [2.49, 8.609, 17.555], [6.017, 3.378, 20.121], [9.832, 3.382, 21.659], [7.392, 3.385, 21.589], [0.772, 10.383, 20.129], [9.834, 6.885, 21.652], [3.18, 4.51, 15.708], [8.729, 6.652, 17.083], [7.385, 6.775, 14.278], [3.56, 3.44, 17.918], [4.802, 3.386, 16.322], [7.324, 5.201, 17.479], [2.145, 6.885, 21.611], [4.588, 3.373, 21.656], [0.774, 3.384, 20.138], [2.306, 5.094, 17.493], [1.027, 6.931, 17.937], [10.157, 5.132, 19.843], [5.01, 10.361, 16.472], [2.181, 8.63, 19.649], [9.127, 1.526, 16.007], [6.304, 10.458, 18.011], [3.585, 10.345, 17.964], [7.429, 8.632, 19.644], [0.004, 7.067, 16.034], [10.156, 8.634, 19.837], [1.006, 3.262, 17.993], [2.184, 5.135, 19.656], [8.687, 8.633, 21.226], [3.437, 1.625, 21.234], [7.732, 1.605, 17.523], [3.866, 8.822, 16.002], [7.431, 5.14, 19.64], [2.477, 1.605, 17.625], [4.588, 10.375, 21.659], [8.659, 3.58, 17.394], [9.834, 10.383, 21.652], [8.684, 1.633, 21.223], [7.428, 1.633, 19.637], [1.136, 8.748, 16.085], [3.471, 6.762, 17.232], [10.156, 1.636, 19.839], [4.901, 1.626, 19.838], [4.759, 6.72, 14.686], [6.214, 4.846, 15.828], [4.906, 5.129, 19.846], [3.437, 8.625, 21.235], [6.194, 3.33, 17.956], [7.744, 8.649, 13.992], [8.684, 5.132, 21.226], [10.346, 10.382, 16.257], [6.018, 10.379, 20.126], [1.18, 1.617, 16.015], [6.438, 1.623, 15.92], [1.02, 10.452, 17.972], [2.181, 1.638, 19.649], [4.904, 8.626, 19.844], [8.828, 10.249, 17.681], [7.394, 6.884, 21.605], [7.207, 0.182, 13.813], [0.775, 6.883, 20.134], [6.023, 6.879, 20.132], [3.44, 5.126, 21.239], [10.305, 3.209, 16.295], [3.911, 1.558, 16.175], [0.151, 3.246, 14.267], [9.157, 8.72, 15.609], [5.882, 4.775, 12.955], [6.11, 5.914, 14.534], [1.866, 8.665, 13.117], [4.15, 6.825, 13.28], [1.224, 1.937, 14.348], [6.352, 6.945, 18.004], [0.708, 0.546, 13.794], [7.302, 4.12, 12.905], [1.07, 7.384, 12.95], [9.408, 2.35, 12.573], [9.415, 7.455, 10.478], [0.816, 6.573, 14.296], [0.662, 5.065, 16.212], [4.22, 7.309, 15.935], [1.791, 4.736, 14.106], [4.758, 7.659, 12.207], [2.525, 2.687, 13.874]]}, "run_times": ["melt and quench of 2 cells with the learned potential PET-MAD, 64 runs (161 atoms): 1,920 to 4,810 s each on 4 vCPUs (AMD EPYC, Intel Xeon).", "r²SCAN relaxation, 128 runs (161 atoms): 111 to 1,269 s each on 16 vCPUs (AMD EPYC, Intel Xeon).", "HSE06 single point, 4 runs (161 atoms): 605 to 812 s each on 16 vCPUs (AMD EPYC, Intel Xeon)."]}